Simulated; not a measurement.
{"formula": "LaAuAsF", "space_group": "P4/nmm", "property": "band gap", "method": {"name": "HSE06, without phonons or spin–orbit coupling, but for the values that name the coupling", "program": "dft", "known_error": "In our tests HSE06 closed several narrow gaps, of up to 0.3 eV, and an optical one of 0.75 eV. A zero can also be false where the real crystal has a lower symmetry."}, "notes": ["The calculation keeps the crystal's symmetry, so it could miss a gap that needs orbitals or charges to order, or atoms to pair."], "caution": "The crystal's structure or ground state is in some doubt; see the notes after the results.", "values": {"band_gap_eV": 0.0, "band_gap_with_spin_orbit_eV": 0.0}, "structure": {"origin_choice": 2, "cell": {"a": 4.162, "c": 8.77}, "sites": [["La", "2c", 0.25, 0.25, 0.3199], ["Au", "2a", 0.75, 0.25, 0], ["As", "2c", 0.25, 0.25, 0.7967], ["F", "2b", 0.75, 0.25, 0.5]], "relaxed_in": "r²SCAN", "starting_structure": "a calculated one from the Alexandria database"}, "ground_state": {"method": "r²SCAN", "program": "dft", "energy_above_hull_meV_per_atom": 45, "band_gap_eV": 0.0, "band_gap_with_spin_orbit_eV": 0.0, "magnetic_order": "none"}, "notes_on_the_results": {"notes": ["The valence and conduction bands overlap, by at least 0.08 eV.", "When HSE06 is made self-consistent with spin–orbit coupling, any gap is still under 0.05 eV.", "The remaining notes are on the crystal's structure and ground state.", "The ground state's bands, in r²SCAN, touch or overlap only slightly, and that functional can close a real gap."]}, "run_times": {"this_property": ["HSE06 single point with band energies (8 atoms, 147 k-points, bands at 1 k-point): 18 s on 16 vCPUs (AMD EPYC).", "HSE06+SOC single point with band energies (8 atoms, 147 k-points, bands at 1 k-point): 1.9 min on 32 vCPUs (AMD EPYC).", "Together these used 66 vCPU-minutes."]}}